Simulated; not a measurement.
{"formula": "Mg3Au2", "space_group": "P-3m1", "property": "plasma frequency and Fermi velocity", "method": {"name": "r²SCAN", "program": "The DFT code and BoltzTraP2 26.3.1", "known_error": "In our tests on 28 metals, its plasma frequencies missed the measured ones by 13% in the median and were mostly too high, most of all in the magnets Fe and FeSn, at 1.7 and 2.6 times the measured."}, "notes": ["BoltzTraP2 interpolated the bands from 231 irreducible k-points. The sums over the Fermi surface are at 300 K, without spin–orbit coupling. The plasma frequency is Drude's, unscreened. All electrons are taken to have one mean free path λ, which isn't calculated. Correlations that make electrons heavier are left out."], "caution": "The crystal's structure or ground state is in some doubt; see the notes after the results.", "values": {"plasma_frequency_eV": 6.54, "rms_fermi_velocity_1e5_m_per_s": 9.22, "resistivity_times_mean_free_path_1e-16_ohm_m2": 11.2, "lowest_plasma_frequency_eV": 6.07, "highest_plasma_frequency_eV": 6.76, "resistivity_times_mean_free_path_along_best_axis_1e-16_ohm_m2": 10.8, "resistivity_times_mean_free_path_along_worst_axis_1e-16_ohm_m2": 12.3}, "structure": {"cell": {"a": 4.54, "c": 5.589}, "sites": [["Mg", "1a", 0, 0, 0], ["Mg", "2d", "1/3", "2/3", 0.3468], ["Au", "2d", "1/3", "2/3", 0.8363]], "relaxed_in": "r²SCAN", "starting_structure": "a calculated one from the Alexandria database"}, "ground_state": {"method": "r²SCAN", "program": "dft", "energy_above_hull_meV_per_atom": 12, "magnetic_order": "none"}, "notes_on_the_results": {"notes": ["The plasma frequency is 6.76 eV in the ab plane and 6.07 along c, with a root mean square of 6.54. On their own k-mesh, these sums have 0.38 states per eV and atom at the Fermi level.", "The resistivity times λ is 10.8 × 10⁻¹⁶ Ω m² in the ab plane and 12.3 along c, with a harmonic mean of 11.2.", "The remaining notes are on the crystal's structure and ground state.", "Learned potentials relaxed some other structures of this formula and put them higher, and DFT didn't calculate them, so one may still be lower."]}, "run_times": {"this_property": ["r²SCAN single point with band energies, 3 runs (5 atoms, 525 k-points): from 9 s (bands at 102 k-points) to 27 s (bands at 231 k-points) on 4 vCPUs (AMD EPYC), summing to 52 s.", "BoltzTraP2, band interpolation and Boltzmann transport, 2 runs (5 atoms, 4 bands): 9 s (102 irreducible k-points) and 9 s (231 irreducible k-points) on 4 vCPUs (Intel Xeon).", "Together these used 4.7 vCPU-minutes."]}}